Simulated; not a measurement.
{"formula": "Ta0.5Nb1.5GaC", "space_group": "P6_3/mmc", "property": "random alloy", "of": {"alloy": "(Ta1-xNbx)2GaC", "x": 0.75}, "method": {"name": "r²SCAN on a special quasirandom cell of 56 atoms, at 0 K and without the entropy of mixing", "program": "The DFT code, and icet 4.0 for the arrangement", "known_error": "We have no test on such alloys, and in our tests on eight alloys of two metals, the mixing energy missed the measured or fitted one by 17 meV per atom on average, and by 48 in Cu–Au."}, "notes": ["Neither end member was found to have moments, and the cell was calculated without spin.", "The distances are means over each shared site's 3 nearest atoms.", "The formation energy is relative to bcc Nb, bcc Ta, α-Ga and graphite."], "values": {"mixing_energy_meV_per_atom": -2.3, "interaction_parameter_eV_per_shared_site": -0.024, "formation_energy_eV_per_atom": -0.6, "density_g_per_cm3": 8.99, "volume_Å3_per_atom": 14.38, "volume_above_vegards_law_percent": 0.0, "mean_nearest_neighbour_distances_Å": {"Ta–C": 2.17, "Nb–C": 2.19}}, "structure": {"cell": {"a": 3.131, "c": 13.553}, "sites": [[{"Ta": 0.25, "Nb": 0.75}, "4f", "1/3", "2/3", 0.5902], ["Ga", "2c", "1/3", "2/3", 0.25], ["C", "2a", 0, 0, 0]], "relaxed_in": "r²SCAN", "starting_structure": "one between the relaxed Ta2GaC and Nb2GaC, both begun in the structure of Ta2GaC, which is a calculated one from the Materials Project"}, "ground_state": {"method": "r²SCAN", "program": "dft", "energy_above_hull_meV_per_atom": 6}, "notes_on_the_results": {"notes": ["Among measured and predicted phases the hull is of TaNb2GaC2 (P6_3/mmc), Nb10Ga6C (P-31m), Nb5Ga13 (Cmmm) and Ta2C (P-3m1), and lies 8 meV per atom below the end members in this structure, from which the mixing energy is taken.", "The mixing energy takes the end members on the cell's own k-points, and would be −3.0 meV per atom with them on their usual meshes. In our tests on small cells of metals, the k-points left errors of up to 4 meV per atom in the mixing energy.", "The structure is the supercell's average, in Ta2GaC's symmetry, and the atoms lie up to 0.03 Å from its sites. A learned potential took the relaxation's first steps, and DFT finished it.", "Another structure of this formula, one from OQMD in space group P3m1, is level with the crystal, and has nearly the same volume."]}, "run_times": {"this_property": ["r²SCAN single point, 5 runs (8 atoms): from 5 s (363 k-points, light settings) to 18 s (1,024 k-points) on 4 vCPUs (Intel Xeon), summing to 50 s.", "r²SCAN relaxation (8 atoms, 432 k-points, 6 steps): 11 s on 4 vCPUs (Intel Xeon).", "r²SCAN single point with band energies (8 atoms, 507 k-points, bands at 164 k-points): 15 s on 4 vCPUs (Intel Xeon 6975P-C).", "r²SCAN single point with density of states (8 atoms, 300 k-points, 2,400-point k-mesh for the density of states): 9 s on 4 vCPUs (Intel Xeon 6975P-C).", "r²SCAN+SOC single point with density of states (8 atoms, 300 k-points, 2,400-point k-mesh for the density of states): 32 s on 4 vCPUs (AMD EPYC).", "The learned potential PET-MAD, first guess at the structure, which DFT may not use (8 atoms): 12 s on 4 vCPUs (AMD EPYC).", "r²SCAN single point, 5 runs (8 atoms): from 8 s (363 k-points, light settings) to 20 s (1,024 k-points) on 4 vCPUs (Intel Xeon), summing to 62 s.", "r²SCAN single point, 3 runs: from 24 s (8 atoms, 840 k-points) to 3.5 min (56 atoms, 120 k-points) on 16 vCPUs (Intel Xeon), summing to 4.5 min.", "r²SCAN relaxation (8 atoms, 432 k-points, 5 steps): 16 s on 4 vCPUs (Intel Xeon).", "r²SCAN relaxation (56 atoms, 60 k-points, 4 steps): 3.9 min on 16 vCPUs (Intel Xeon).", "r²SCAN single point with band energies (8 atoms, 441 k-points, bands at 164 k-points): 28 s on 4 vCPUs (Intel Xeon).", "The learned potential PET-MAD, relaxations of the shaken end members, with the choice of their supercell (56 atoms): 34 s on 4 vCPUs (AMD EPYC).", "icet and the learned potential PET-MAD, search for a special quasirandom structure, and its relaxation to start DFT from (56 atoms): 32 s on 4 vCPUs (AMD EPYC).", "Together these used 2.6 vCPU-hours.", "Of these, the runs added for a random alloy's supercell (methods run: r²SCAN, a learned potential) used 2.5 vCPU-hours.", "A calculation may also rest on runs that weren't added for it.", "Its runs, timed or not, include those on its pure end members."]}}